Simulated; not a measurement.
{"formula": "GeAs2Se4", "space_group": "R-3m", "property": "electronic permittivity and Born charges", "method": {"name": "HSE06 perturbation theory, with the ions held, on the structure from r²SCAN+rVV10", "program": "dft", "known_error": "In our tests of HSE06 on 19 crystals without moments, the electronic permittivity was typically 2% from the measured one, and at worst 35% too low."}, "notes": ["Those differ slightly, which adds to the error of any difference between the runs, and can by itself fail a check."], "caution": "Some of these results are doubtful; see the notes after them.", "values": {"electronic_permittivity": null, "refractive_index": null, "principal_refractive_indices": null, "birefringence": null, "reflectance_below_the_gap": null, "electronic_polarisability_Å3_per_formula_unit": null, "electronic_permittivity_tensor": null, "born_charges_e": null}, "structure": {"cell": {"a": 3.82, "c": 37.696}, "sites": [["Ge", "3a", 0, 0, 0], ["As", "6c", 0, 0, 0.4239], ["Se", "6c", 0, 0, 0.1282], ["Se", "6c", 0, 0, 0.2896]], "relaxed_in": "r²SCAN+rVV10", "starting_structure": "a calculated one, made by putting other elements into a structure from the Materials Project or the Crystallography Open Database and relaxing it with the learned potential PET-OMat"}, "ground_state": {"method": "r²SCAN+rVV10", "program": "dft", "energy_above_hull_meV_per_atom": 73, "magnetic_order": "none"}, "notes_on_the_results": {"notes": ["The numbers that follow are only as calculated, and are too unsure to count as results. The response to a field didn't converge with the k-points of our usual mesh, and no finer one was run.", "Electronic permittivity ε∞, with the ions held: 32.73 in the plane of a and b and 15.49 along c, with a mean of 26.98. Well below the gap and above the vibrations, the mean gives a refractive index of 5.194, and the birefringence is 1.786, with the lower index for a field along c.", "Born charges in e, as means over directions: Ge +5.51 (principal values +3.58, +6.47 and +6.47), As +7.41 (principal values +2.88, +9.68 and +9.68), Se1 −4.51 (principal values −6.28, −6.28 and −0.97), Se2 −5.66 (principal values −6.64, −6.64 and −3.69).", "Where the gap without exact exchange is narrow or closed, as it is here, HSE06's electronic permittivity can be far off.", "The structure's stability wasn't tested in HSE06. In r²SCAN+rVV10 a vibration at Γ is imaginary, at 64i cm⁻¹.", "The remaining notes are on the crystal's structure and ground state.", "At its size, the gap in r²SCAN+rVV10 is typically 20 to 40% too narrow, by our tests, and can be under half the real one."]}, "run_times": {"this_property": ["HSE06 single point (7 atoms, 64 k-points): 11 s on 16 vCPUs (AMD EPYC).", "HSE06 DFPT permittivity and Born charges with their ground state (7 atoms, 64 k-points): 16 min on 16 vCPUs (AMD EPYC).", "r²SCAN DFPT permittivity and Born charges with their ground state (7 atoms, 64 k-points): 2.6 min on 4 vCPUs (AMD EPYC).", "r²SCAN DFPT permittivity and Born charges with their ground state (7 atoms, 256 k-points, 1,352-point k-mesh for the density and further k-points of its own for the field's response): 2.9 min on 4 vCPUs (AMD EPYC 9R45).", "Together these used 4.6 vCPU-hours."]}}